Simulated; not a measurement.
{"formula": "LiBa2Ge3", "space_group": "Fddd", "property": "refractive index and optical absorption", "method": {"name": "r²SCAN by independent particles, moved to HSE06's gap, without excitons, local fields, phonons or spin–orbit coupling", "program": "dft", "known_error": "In our tests on 54 crystals with direct gaps over 1.2 eV, it missed the refractive index measured below the gap by 3% on average, while Abbe numbers were about a quarter too high, and absorption near the edge was often only half the measured."}, "notes": ["Coordinates of k are in the reciprocal axes of the conventional cell."], "caution": "The crystal's structure or ground state is in some doubt; see the notes after the results.", "values": {"refractive_index_at_long_wavelengths": 4.87, "electronic_permittivity": 23.7, "refractive_index_at_589_nm": 3.43, "refractive_index_at_589_nm_by_polarisation": {"along a": 3.37, "along b": 3.54, "along c": 3.39}, "birefringence_at_long_wavelengths": 1.74, "birefringence_at_589_nm": 0.166, "abbe_number": null, "onset_of_direct_absorption_at_1_per_μm_eV": 0.28, "onset_above_band_gap_eV": 0.04, "onset_of_direct_absorption_at_10_per_μm_eV": 0.78, "direct_absorption_at_589_nm_per_μm": 33, "efficiency_of_an_ideal_solar_cell_0.5_μm_thick_by_direct_absorption_percent": 2.6}, "structure": {"origin_choice": 2, "cell": {"a": 8.888, "b": 15.449, "c": 19.618}, "sites": [["Li", "16f", 0.125, 0.2928, 0.125], ["Ba", "16g", 0.125, 0.125, 0.0008], ["Ba", "16g", 0.125, 0.125, 0.5023], ["Ge", "16f", 0.125, 0.4622, 0.125], ["Ge", "32h", 0.119, 0.2938, 0.8791]], "relaxed_in": "r²SCAN", "starting_structure": "a calculated one from the Materials Project"}, "ground_state": {"method": "r²SCAN", "program": "dft", "energy_above_hull_meV_per_atom": 0, "magnetic_order": "none"}, "notes_on_the_results": {"notes": ["Every transition is moved up by 0.06 eV, which makes the least direct gap 0.28 eV, as in HSE06. The band gap in HSE06 is 0.24 eV, and without phonons nothing is absorbed between the two.", "The transition across r²SCAN's least direct gap, at a point near k = (0, 0, 0.17), is weak: its Kane energy 2|p|²/m is 0.19 eV, as a mean over polarisations (0.00 along a, 0.58 along b and 0.00 along c). The first transition at that point whose mean Kane energy is 1 eV or more lies 1.30 eV higher.", "Some polarisation reaches 1 per μm at 0.28 eV, and at 0.48 eV all of them do, a spread of 0.20 eV. By axis, it is first reached at 0.48 eV along a, 0.28 eV along b and 0.37 eV along c.", "Up to 7 eV, the mean ε₂, smoothed by 0.1 eV, has peaks of 14 at 1.0 eV and 15 at 3.3 eV.", "Light of 589 nm lies above the direct gap, so the index there is the real part of a complex one, which we haven't tested and which can change fast with the wavelength. The mean index doesn't rise from 656 nm to 486, where it is 3.55 and 3.30, so it has no Abbe number.", "Sunlight (AM1.5G) offers 69.0 mA/cm² above the band gap of 0.24 eV, of which a film 500 nm thick on a mirror, with no reflection at its front, absorbs 68.9. With only the radiative loss of a perfect absorber with that gap, a film's efficiency would be 2.6%.", "The onsets share the error of HSE06's gap. In our tests on 27 semiconductors to which it gave under 1 eV, HSE06 missed the measured gap by 0.2 eV on average.", "The remaining notes are on the crystal's structure and ground state.", "In r²SCAN, a gap as narrow as this crystal's is often half the real one, or less."]}, "run_times": {"this_property": ["HSE06 single point with band energies, 5 runs (24 atoms, 3×3×3 k-mesh): from 45 s (bands at 7 k-points) to 59 s (bands at 10 k-points) on 32 vCPUs (AMD EPYC), summing to 4.5 min.", "r²SCAN single point with independent-particle optics (24 atoms, 4×4×4 k-mesh, 290 bands, k·p interpolation between the k-points): 85 s on 16 vCPUs (AMD EPYC).", "r²SCAN single point with independent-particle optics (24 atoms, 4×4×4 k-mesh, 1 k-point for the optics, 71 empty bands): 26 s on 16 vCPUs (AMD EPYC).", "Together these used 2.9 vCPU-hours."]}}